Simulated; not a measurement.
{"formula": "InSbSe", "space_group": "Pm", "property": "point defect", "of": {"defect": "Se vacancy", "site": ["Se", "1b", 0.0806, 0.5, 0.8069]}, "method": {"name": "r²SCAN+rVV10 supercell at one k-point, searched from several starting structures in PBEsol, corrected for its size, and set against HSE06's band edges", "program": "VASP 6.6.1, with our DFT code for the band edges and the permittivity, and pydefect 0.10.1 for the correction", "known_error": "Seven anion vacancies' levels were 0.6 eV from measured ones on average; formation energies were 0.5 eV off for Schottky and Frenkel pairs, nearly all in halides, and a like calculation of neutral oxygen vacancies was 0.8 eV off."}, "notes": ["Charges from +2 to −2 were calculated, in a supercell of 48 atoms whose images lie 11.8 Å apart. There, at one mean-value k-point, away from Γ, VASP relaxed 16 defect structures with PBEsol, and then, with r²SCAN+rVV10, the best at each charge that the defect held. A relaxation stops, often at its first step in the second functional, once it is predicted to gain under 4 meV more in the first or 8 meV in the second, and that gain is counted. One that runs out of steps may have up to 50 meV left. The size correction (after Kumagai and Oba) uses a static permittivity of 8.3 to 11.6 by axis. Of two sites it is on the one that is lowest at a charge of 0, by 0.16 eV in PBEsol. Its other charges were started only there, and on another site its levels may differ.", "The remaining notes are on the crystal's structure and ground state.", "Without spin–orbit coupling, a narrow gap in r²SCAN+rVV10 of a compound of Sb, Te, Hg or Tl can be too wide as well as too narrow."], "caution": "Some of these results are doubtful; see the notes after them.", "structure": {"cell": {"a": 6.799, "b": 4.072, "c": 7.56, "beta": 106.9}, "sites": [["In", "1a", 0, 0, 0], ["In", "1b", 0.4662, 0.5, 0.0224], ["Sb", "1a", 0.2002, 0, 0.3854], ["Sb", "1b", 0.4986, 0.5, 0.401], ["Se", "1a", 0.5966, 0, 0.864], ["Se", "1b", 0.0806, 0.5, 0.8069]], "relaxed_in": "r²SCAN+rVV10", "starting_structure": "a calculated one from the Alexandria database"}, "values": {"host_band_gap_eV": 1.36, "stable_charges": [0, -1], "transition_levels": [{"charges": "0/-1", "above_valence_band_eV": 1.14, "below_conduction_band_eV": 0.22}], "formation_energy_with_fermi_level_at_valence_band_top_eV": {"+2": 1.85, "+1": 1.57, "0": 1.38, "-1": 2.52}, "formation_energy_with_fermi_level_in_mid_gap_eV": 1.38, "growth_for_these_energies": {"favours_the_defect": "most", "chemical_potentials_from_elements_at_0_K_eV": {"Se": -0.91}, "in_equilibrium_with": ["the phases into which the crystal would decompose, in its place", "elemental Sb", "solid InSe from the Materials Project", "solid InSb from the Materials Project"]}, "opposite_growth": {"chemical_potentials_from_elements_at_0_K_eV": {"Se": -0.73}, "in_equilibrium_with": ["the phases into which the crystal would decompose, in its place", "solid InSe from the Materials Project", "solid In₂Se₃ from the Materials Project"], "adds_to_formation_energy_eV": 0.18}, "unpaired_electrons": {"0": 0, "-1": 1}, "capture_of_a_carrier": {"charge_before": -1, "captures": "hole", "zero_phonon_line_eV": 1.14, "relaxation_energy_eV": 0.15, "mean_phonon_energy_meV": 15, "huang_rhys_factor": 9.9, "classical_barrier_to_nonradiative_capture_eV": 1.59, "emission_peak_if_radiative_eV": 0.98, "emission_width_at_300_K_eV": 0.21}}, "ground_state": {"method": "r²SCAN+rVV10", "program": "our DFT code", "energy_above_hull_meV_per_atom": 29, "magnetic_order": "none"}, "notes_on_the_results": {"notes": ["Aligned by the mean electrostatic potential, HSE06's valence-band top lies 0.15 eV below r²SCAN+rVV10's, and its conduction-band bottom 0.16 eV above r²SCAN+rVV10's, whose gap is 1.05 eV with the supercell's settings. These values leave out spin–orbit coupling, which narrows the ground state's gap by 0.03 eV. Unless it is said below, a deep level stays put while those edges move, so its depth changes by that edge's shift.", "No positive state was found to be stable in the gap (though the crossing (+1/0) lies only 0.19 eV inside the valence band).", "At a charge of 0, its 3 nearest In (at first 2.65 Å away) move about 0.25 Å inwards. At a charge of −1, with one unpaired electron and 59% of the atoms' spin on two In and two Sb, its 3 nearest In (at first 2.65 Å away) move by 0.2 to 0.4 Å inwards.", "At a charge of +2 it or the atoms near it can rearrange, but the best such structure that was found misses being stable by 0.47 eV where it comes nearest: its 3 nearest In (at first 2.65 Å away) move about 0.55 Å outwards.", "These energies put the crystal 29 meV per atom above its competing phases of other formulas, which is within the functional's error, so it is taken as level with them, which narrows the chemical potentials' range or fixes them.", "At a charge of −1 the defect can capture a hole from the valence-band top, which frees 1.14 eV. The atoms then move, by 4.9 amu^½ Å in mass-weighted distance, and give 0.15 eV to phonons, so the emission peaks at 0.98 eV. Of that relaxation, 0.04 eV is the correction for the cell's size, mostly for the ions' polarisation beyond it. The motion and its forces are only those within the cell. By the forces that set off that motion, the phonons' mean energy is 15 meV, and so the Huang–Rhys factor is 9.9. That makes the band 0.11 eV wide at half its height in the cold, and 0.21 eV at 300 K. The two states' parabolas cross 1.6 eV up, which is the classical barrier to capture without light. Any error in HSE06's gap passes into these energies. Stiff modes rule the phonons' mean energy, so the Huang–Rhys factor is a lower bound. In our tests in GaN, this method's emission peaks were 0.15 to 0.9 eV too low.", "These numbers aren't settled, and are only for information. With the Fermi level at the valence-band top, the formation energy came out at 4.02 eV at a charge of −2."]}, "run_times": {"this_property": ["Our DFT code, r²SCAN single point, 2 runs (6 atoms): 9 s (50 k-points) and 12 s (200 k-points) on 4 vCPUs (AMD EPYC).", "Our DFT code, r²SCAN single point with band energies, 3 runs (6 atoms): from 7 s (96 k-points, bands at 4 k-points) to 22 s (50 k-points, bands at 103 k-points) on 4 vCPUs (AMD EPYC), summing to 37 s.", "Our DFT code, HSE06 single point with band energies (6 atoms, 80 k-points, bands at 5 k-points): 2.5 min on 16 vCPUs (Intel Xeon).", "Our DFT code, r²SCAN DFPT Γ-point phonons, permittivity and Born charges with their ground state (6 atoms, 120 k-points, further k-points of its own for the field's response): 2.1 min on 16 vCPUs (AMD EPYC).", "pydefect, finite-size charge corrections, 17 runs: 2 to 4 s each on 4 vCPUs (AMD EPYC), summing to 50 s.", "Its runs, timed or not, include those on the perfect crystal, and any on an element, but not those behind its hull of competing phases."]}}